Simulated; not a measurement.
{"formula": "CaRu(BO3)2", "space_group": "R-3", "property": "orbital make-up of the electronic states", "method": {"name": "r²SCAN, with Löwdin's projections of the states", "program": "our DFT code", "known_error": "In our tests on 61 crystals, our DFT code and VASP agreed within 0.05 eV on a centre and 1 point on a share nine times in ten, but another choice of orbitals often changes a share by 10 to 60% of itself, and typically moves a centre by 0.1 eV, or by 0.3 for an early metal's d and 0.7 for a metal's p."}, "notes": ["Our DFT code projects the states on free atoms' orbitals, made orthogonal by Löwdin's method, and our own script averages over energy, so counts and shares are approximate.", "A shell's centre is the mean energy of the middle 80% of its filled states, over all its element's atoms, and its marks are the means around their 10% and 90% points. Its count includes its share of the bonds, so a formally empty shell has one too.", "What a shell has below the lowest energy that is counted, as in the 2s bands of N, O and F, is left out, so its count can be short.", "Energies are from the valence-band top, and states are counted down to −12 eV. A shell may have gaps between its marks, so its centre is a mean and needn't be a level. Weight in a distant band can pull a mark far out, and the centre too.", "The shares of the highest filled and the lowest empty state are means over any states that are degenerate with them. Those within 0.3 eV can differ, since a flatter band nearby can outweigh that state.", "The rest of the states lies in shells that aren't named, such as most elements' outer s, or in no orbital, as between the atoms. Most metals' empty p shells aren't projected on, so their neighbours' counts and shares take in part of that weight.", "The empty d shell of Ca is projected on for the shares, and not for the counts.", "The d shell of Ca is wide enough to take in part of the neighbours' states, so its weight in the filled states can be too high.", "The remaining notes are on the crystal's structure and ground state.", "r²SCAN can choose the wrong magnetic order, or give one to a crystal that really has none."], "caution": "The crystal's structure or ground state is in some doubt; see the notes after the results.", "values": {"filled_shells": {"Ru 4d": {"electrons_per_atom": 5.9, "centre_eV": -3.64, "lower_mark_eV": -7.8, "upper_mark_eV": -0.3}, "B 2p": {"electrons_per_atom": 1.0, "centre_eV": -6.18, "lower_mark_eV": -7.6, "upper_mark_eV": -3.4}, "O 2p": {"electrons_per_atom": 5.0, "centre_eV": -4.58, "lower_mark_eV": -7.7, "upper_mark_eV": -2.2}}, "shares_within_0.3_eV_of_the_valence_band_top_percent": {"Ru 4d": 70, "O 2p": 25, "B 2p": 2, "Ca 3d": 1, "the rest": 2}, "shares_within_0.3_eV_of_the_conduction_band_bottom_percent": {"Ru 4d": 74, "O 2p": 20, "B 2p": 2, "Ca 3d": 1, "the rest": 2}, "shares_of_the_highest_filled_state_percent": {"Ru 4d": 69, "O 2p": 27, "B 2p": 2, "Ca 3d": 1, "the rest": 1}, "shares_of_the_lowest_empty_state_percent": {"Ru 4d": 80, "O 2p": 14, "Ca 3d": 2, "B 2p": 1, "the rest": 2}}, "structure": {"cell": {"a": 4.806, "c": 15.881}, "sites": [["Ca", "3a", 0, 0, 0], ["Ru", "3b", 0, 0, 0.5], ["B", "6c", 0, 0, 0.2369], ["O", "18f", 0.0333, 0.3013, 0.2403]], "relaxed_in": "r²SCAN", "starting_structure": "a calculated one from the Open Quantum Materials Database"}, "ground_state": {"method": "r²SCAN", "program": "our DFT code", "energy_above_hull_meV_per_atom": 69, "magnetic_order": "antiferromagnetic"}, "notes_on_the_results": {"notes": ["The remaining notes are on the crystal's structure and ground state.", "In its magnetic order, a distortion strains the crystal by up to 1.1% and shifts atoms by up to 0.02 Å, which is averaged out in the structure that is given.", "Without a U, the gap in r²SCAN of a compound with moments on an open d shell can be several times too narrow.", "The ground state leaves out spin–orbit coupling, which is strong on Ru, and can change or remove the moments, and with them the order and any gap."]}, "run_times": {"this_property": ["Our DFT code, r²SCAN single point with density of states, 2 runs (20 atoms, 120 k-points, 960-point k-mesh for the density of states, spin-polarised): 98 s to 1.7 min each on 16 vCPUs (AMD EPYC).", "Of these, the runs added for the analysis of the shells (methods run: r²SCAN) used 26 vCPU-minutes.", "Of these, the runs added for the analysis of the band edges (methods run: r²SCAN) used 28 vCPU-minutes.", "A calculation may also rest on runs that weren't added for it."]}}